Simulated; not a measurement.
{"formula": "TaFe2Ni", "space_group": "P4/mmm", "property": "Bader charges", "method": {"name": "r²SCAN, with Bader's analysis of the density", "program": "our DFT code", "known_error": "In our tests on over 100 crystals, our DFT code's and VASP's mean charges of an element differed by 0.01 e in the median, and by about 0.3 e at most, in perchlorates, where our DFT code's match a calculation with all the electrons."}, "notes": ["A Bader charge is not an oxidation state: in a salt it's usually smaller, and in an alloy it also counts how the atoms share the space.", "Our own script averages the atoms' charges, and gives any maximum of the density on a bond between two like atoms of a non-metal or metalloid to those atoms.", "Electrons between the atoms, as in an electride, count as an atom's unless the density has a maximum there.", "The values leave out spin–orbit coupling.", "The remaining notes are on the crystal's structure and ground state.", "r²SCAN puts the magnetic metals Cr, Fe and Co too low in energy beside many of their compounds, so one that has been made can seem unstable, most of all where that element is among its competing phases.", "r²SCAN can give a metal moments that are too large, or that the real one lacks, and can choose the wrong order."], "values": {"mean_charges_e": {"Ta": 1.09, "Fe": -0.21, "Ni": -0.68}, "mean_basin_volumes_Å3": {"Ta": 13.1, "Fe": 12.0, "Ni": 12.6}}, "structure": {"cell": {"a": 3.647, "c": 3.743}, "sites": [["Ta", "1a", 0, 0, 0], ["Fe", "2e", 0, 0.5, 0.5], ["Ni", "1c", 0.5, 0.5, 0]], "relaxed_in": "r²SCAN", "starting_structure": "a calculated one from the Alexandria database"}, "ground_state": {"method": "r²SCAN", "program": "our DFT code", "energy_above_hull_meV_per_atom": 122, "magnetic_order": "ferromagnetic"}, "run_times": {"this_property": ["Our DFT code, r²SCAN single point with Bader charges (4 atoms, 4,056 k-points, spin-polarised): 90 s on 4 vCPUs (AMD EPYC)."]}}